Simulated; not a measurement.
{"formula": "Mn5Si3", "space_group": "P6_3/mcm", "property": "relaxed structure and ground state", "method": {"name": "RPBE", "program": "dft", "in_general": "The crystal is relaxed with density functional theory in a plane-wave PAW code, using RPBE, a GGA functional, with spin. DFT starts from a learned potential's guess (PET-MAD or PET-OMat) where that lies near the starting structure, and from the starting structure too where the guess goes far. A few collinear magnetic orders are tried wherever a moment survives, and the relaxation keeps the starting symmetry unless such an order lowers it. All this is at 0 K, for perfectly ordered crystals, without zero-point energy, spin–orbit coupling, a Hubbard U or long-range dispersion forces."}, "values": {"volume_Å3_per_atom": 12.72, "density_g_per_cm3": 5.86, "formation_energy_eV_per_atom": -0.347, "band_gap_eV": 0.0, "magnetic_order": "ferromagnetic", "net_spin_moment_μB_per_formula_unit": 12.16, "largest_atomic_spin_moment_μB": 2.85}, "structure": {"cell": {"a": 6.966, "c": 4.842}, "sites": [["Mn", "4d", "1/3", "2/3", 0], ["Mn", "6g", 0.2448, 0, 0.25], ["Si", "6g", 0.6017, 0, 0.25]], "relaxed_in": "RPBE", "starting_structure": "a measured one from the Crystallography Open Database", "before_relaxation": {"space_group": "P6_3/mcm", "cell": {"a": 6.91, "c": 4.814}, "sites": [["Mn", "4d", "1/3", "2/3", 0], ["Mn", "6g", 0.2358, 0, 0.25], ["Si", "6g", 0.5992, 0, 0.25]]}}, "measured": ["Measured at an unlisted temperature: a = 6.910 Å and c = 4.814 Å (Acta Chemica Scandinavica, 1960; COD 9016260). The relaxed volume is 2.2% larger. In the measured cell, the relaxed fractional coordinates put every atom within 0.07 Å of its measured place."], "notes_on_the_results": {"notes": ["Relaxed Mn₅Si₃: space group P6_3/mcm, 16 atoms in the primitive cell, 12.72 Å³ per atom, 5.86 g/cm³", "Neighbours: Mn1 has 8 Mn (2 at 2.42 and 6 at 2.94 Å) and 6 Si at 2.45 Å. Mn2 has 5 Si (2 at 2.42, 1 at 2.49 and 2 at 2.65 Å) and 10 Mn (4 at 2.94, 2 at 2.95 and 4 at 2.96 Å). Si has 9 Mn at 2.42 to 2.65 Å and 2 Si at 2.81 Å.", "Formation energy: −0.347 eV per atom, from α-Mn (space group I-43m, taken as ferrimagnetic, unlike the real metal) and Si (space group Fd-3m).", "Magnetism: ferromagnetic, with a net moment of 12.16 μB per formula unit (μ₀M = 1.393 T). The moments within atomic spheres, whose radii are about 0.4 of each atom's shortest bond and so grow with it, are Mn1 1.86, Mn2 2.85, Si −0.12 μB.", "This is the lowest state found from 16 collinear starts. On the structure relaxed from parallel spins, rougher runs with fewer k-points give the states these energies in meV per Mn, by the share of pairs that are opposed: parallel, 0; half of Mn1–Mn1 at 2.42 Å and 1/4 of Mn1–Mn2 at 2.94 Å, +39; none of Mn1–Mn1 at 2.42 Å and 1/3 of Mn1–Mn2 at 2.94 Å, +39. With each relaxed and with the full k-points, the best other state lies 25 meV per Mn higher. The list leaves out further states, from +61 up.", "Band gap (RPBE): none, so it is a metal. The density of states at the Fermi level, averaged over about 0.1 eV, is 0.66 per eV per atom. Its spin polarisation is 21%, in favour of the minority spin."]}, "run_times": {"this_calculation": ["RPBE single point, 12 runs (16 atoms): from 5 s (200 k-points, light settings) to 67 s (490 k-points, spin-polarised) on 4 vCPUs, summing to 3.9 min.", "RPBE single point, 4 runs (spin-polarised): from 11 s (16 atoms, 420 k-points) to 28 s (16 atoms, 200 k-points, light settings) on 16 vCPUs (AMD EPYC), summing to 79 s.", "RPBE relaxation, 2 runs (16 atoms, spin-polarised, 6 steps): 12 s (288 k-points) and 13 s (216 k-points) on 16 vCPUs (AMD EPYC).", "RPBE relaxation (16 atoms, 216 k-points, 6 steps): 11 s on 4 vCPUs (AMD EPYC).", "RPBE single point, 2 runs (16 atoms, 200 k-points, spin-polarised, light settings): 43 to 62 s each on 4 vCPUs (AMD EPYC).", "RPBE single point, 2 runs (spin-polarised, light settings): 19 s (32 atoms, 100 k-points) and 3.6 min (16 atoms, 200 k-points) on 16 vCPUs (AMD EPYC).", "RPBE single point with band energies (16 atoms, 490 k-points, bands at 120 k-points, spin-polarised): 24 s on 16 vCPUs (Intel Xeon).", "Together these used 2.0 vCPU-hours."]}}